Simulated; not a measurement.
{"formula": "BaAg2GeSeS3", "space_group": "P1", "property": "Seebeck coefficient against doping and temperature", "of": {"carriers": "electrons"}, "method": {"name": "Boltzmann equation at a constant relaxation time, on HSE06's bands with spin–orbit coupling, as our own script fitted them to its levels and r²SCAN's", "program": "The DFT code and BoltzTraP2 26.3.1", "known_error": "In our tests on 16 doped crystals with gaps under 1 eV in r²SCAN, it missed 66 measured coefficients by 20 μV/K in the median, and nine in ten by under 70."}, "notes": ["BoltzTraP2 interpolated the bands from 384 k-points that symmetry leaves distinct, and misses further points near the edges by about 1 meV.", "Each mass is that of one parabolic band with as many electrons and the same conductivity or Seebeck coefficient.", "The values without an axis are for grains of all orientations side by side. In so low a symmetry the axes are the conductivity's principal ones, which are found anew at each doping and temperature.", "While one sign of carrier conducts, the coefficient depends on how the relaxation time changes with energy, and not on its length. The second set of values has scattering in proportion to the density of states, which in doped crystals missed measurements by more, nearly always falling short, and sometimes had the wrong sign.", "Doping only moves the Fermi level in the static crystal's bands, which is crude at 10²¹ per cm³. Phonon drag and polarons are left out, and whether the crystal can be so doped or so heated isn't calculated.", "The remaining notes are on the crystal's structure and ground state.", "r²SCAN+rVV10 puts Cu's and Ag's filled d levels too high, so such a compound's gap is typically 0.6 to 1.1 eV too narrow, and can close."], "caution": "Some of these results are doubtful; see the notes after them.", "values": {"net_doping_per_cm3": [1e+18, 1e+19, 1e+20, 1e+21], "seebeck_coefficient_microvolt_per_K": {"300 K": [-349, -179, -73, null], "600 K": [-478, -288, -132, null], "900 K": [-551, -356, -181, -72]}, "seebeck_coefficient_with_scattering_by_density_of_states_microvolt_per_K": {"300 K": [-266, -91, -35, null], "600 K": [-376, -189, -68, null], "900 K": [-450, -258, -101, 20]}, "seebeck_coefficient_by_axis_microvolt_per_K": {"best conducting": {"300 K": [-345, -174, -71, null], "600 K": [-472, -283, -130, null], "900 K": [-548, -353, -180, -78]}, "second": {"300 K": [-347, -176, -72, null], "600 K": [-475, -285, -130, null], "900 K": [-547, -352, -178, -75]}, "third": {"300 K": [-361, -193, -78, null], "600 K": [-493, -302, -138, null], "900 K": [-562, -366, -186, -61]}}, "conductivity_over_relaxation_time_1e18_per_ohm_m_s": {"300 K": [0.1, 0.97, 7.7, null], "600 K": [0.086, 0.84, 7.3, null], "900 K": [0.075, 0.74, 6.7, 42]}, "conductivity_over_relaxation_time_by_axis_1e18_per_ohm_m_s": {"best conducting": {"300 K": [0.14, 1.3, 9.5, null], "600 K": [0.11, 1.1, 9.0, null], "900 K": [0.094, 0.93, 8.3, 53]}, "second": {"300 K": [0.1, 0.95, 7.2, null], "600 K": [0.083, 0.8, 6.9, null], "900 K": [0.071, 0.7, 6.3, 39]}, "third": {"300 K": [0.069, 0.68, 6.3, null], "600 K": [0.065, 0.65, 6.1, null], "900 K": [0.06, 0.6, 5.6, 34]}}, "undoped_seebeck_coefficient_microvolt_per_K": {"900 K": -141}, "undoped_seebeck_coefficient_with_scattering_by_density_of_states_microvolt_per_K": {"900 K": -137}, "undoped_seebeck_coefficient_by_axis_microvolt_per_K": {"best conducting": {"900 K": -134}, "second": {"900 K": -52}, "third": {"900 K": -280}}, "undoped_conductivity_over_relaxation_time_1e18_per_ohm_m_s": {"900 K": 0.00043}, "undoped_conductivity_over_relaxation_time_by_axis_1e18_per_ohm_m_s": {"best conducting": {"900 K": 0.00054}, "second": {"900 K": 0.00044}, "third": {"900 K": 0.00031}}, "undoped_carriers_of_each_sign_per_cm3": {"900 K": 3200000000000000.0}, "fermi_level_above_the_conduction_band_bottom_eV": {"300 K": [-0.03, 0.04, 0.17, null], "600 K": [-0.14, -0.02, 0.15, null], "900 K": [-0.28, -0.1, 0.12, 0.47]}, "conductivity_mass_in_electron_masses": {"300 K": [0.28, 0.29, 0.37, null], "600 K": [0.33, 0.34, 0.39, null], "900 K": [0.38, 0.38, 0.42, 0.67]}, "seebeck_mass_in_electron_masses": {"300 K": [0.32, 0.37, 0.54, null], "600 K": [0.45, 0.46, 0.55, null], "900 K": [0.52, 0.53, 0.58, 0.83]}, "highest_power_factor_over_relaxation_time_1e10_W_per_m_K2_s": {"300 K": 4.3, "600 K": 13, "900 K": 24}, "doping_at_that_power_factor_per_cm3": {"300 K": 6e+19, "600 K": 1e+20, "900 K": 3e+20}, "seebeck_coefficient_at_that_power_factor_microvolt_per_K": {"300 K": -94, "600 K": -122, "900 K": -124}, "with_a_coefficient_of_at_least_100_microvolt_per_K": {"highest_power_factor_over_relaxation_time_1e10_W_per_m_K2_s": {"300 K": 4.2}, "doping_at_that_power_factor_per_cm3": {"300 K": 5e+19}, "seebeck_coefficient_at_that_power_factor_microvolt_per_K": {"300 K": -101}}, "gap_of_these_bands_eV": 1.46}, "structure": {"cell": {"a": 6.277, "b": 6.322, "c": 6.339, "alpha": 112.53, "beta": 114.52, "gamma": 100.87}, "sites": [["Ag", "1a", 0, 0, 0], ["Ag", "1a", 0.4023, 0.3737, 0.0019], ["Ba", "1a", 0.2057, 0.6828, 0.5144], ["Ge", "1a", 0.6871, 0.1674, 0.4903], ["Se", "1a", 0.0421, 0.5291, 0.8887], ["S", "1a", 0.3405, 0.1977, 0.4896], ["S", "1a", 0.669, 0.1493, 0.1257], ["S", "1a", 0.7282, 0.8301, 0.5014]], "relaxed_in": "r²SCAN+rVV10", "starting_structure": "a calculated one from the Open Quantum Materials Database"}, "ground_state": {"method": "r²SCAN+rVV10", "program": "dft", "energy_above_hull_meV_per_atom": 2, "magnetic_order": "none"}, "notes_on_the_results": {"notes": ["The bands are r²SCAN's, corrected by a fit to HSE06's own levels at 45 k-points. Near the edges the fit misses a point that is left out of it by about 2 meV, on average.", "The bands have a gap of 1.46 eV, against a gap of 0.90 eV in r²SCAN with spin–orbit coupling.", "Within 0.3 eV of their bottom, the conduction bands have minima at Γ (one valley) and at the zone-boundary point k = (0.5, 0.5, −0.5) (one valley, 0.08 eV higher). Here k is in the reciprocal axes of the conventional cell. Valleys with a barrier of under 15 meV between them count as one.", "The undoped values hang on the gap, and the coefficient above all on the assumption that electrons and holes have the same relaxation time. At 900 K they hold only for a perfect crystal, since a real one's defects can outnumber so few carriers. At 300 and 600 K the gap is too wide for the sums to give them.", "A null Seebeck coefficient at one doping is where the Fermi level would lie over 0.5 eV beyond the gap, which wasn't calculated.", "The highest power factor is sought among the dopings of 10¹⁷ to 10²¹ per cm³ that give the coefficient the carriers' own sign, and leave the Fermi level within 0.5 eV of the gap. At 300 K its coefficient is under 100 μV/K in size, so the carriers' own conduction of heat would leave a poor thermoelectric."]}, "run_times": {"this_property": ["r²SCAN single point (8 atoms, 4×4×4 k-mesh): 12 s on 4 vCPUs (AMD EPYC).", "r²SCAN single point (8 atoms, 6×6×6 k-mesh): 13 s on 16 vCPUs (AMD EPYC).", "r²SCAN single point with band energies (8 atoms, 5×5×5 k-mesh, bands at 373 k-points): 24 s on 16 vCPUs (AMD EPYC).", "r²SCAN single point with band energies (8 atoms, 5×5×5 k-mesh, bands at 30 k-points): 25 s on 4 vCPUs (AMD EPYC).", "r²SCAN+SOC single point with band energies, 5 runs (8 atoms, 120 k-points): from 21 s (bands at 14 k-points) to 62 s (bands at 80 k-points) on 16 vCPUs, summing to 3.5 min.", "Gaussian-process model of a hybrid's correction to the bands, 3 runs: 1 to 2 s each on 4 vCPUs (AMD EPYC), summing to 5 s.", "HSE06+SOC single point with band energies, 2 runs (8 atoms, 3×3×3 k-mesh, light settings): 86 s (bands at 13 k-points) and 2.4 min (bands at 18 k-points) on 16 vCPUs.", "BoltzTraP2, band interpolation and Boltzmann transport (8 atoms, 6 bands, 384 irreducible k-points): 6 s on 4 vCPUs (AMD EPYC).", "BoltzTraP2, band interpolation and search for valleys (8 atoms, 6 bands, 384 irreducible k-points): 4 s on 4 vCPUs (AMD EPYC).", "Together these used 2.2 vCPU-hours."]}}